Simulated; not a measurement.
{"formula": "NaGeTaO5", "space_group": "C2/c", "property": "spin–orbit splittings at the band edges", "method": {"name": "r²SCAN with spin–orbit coupling", "program": "dft", "known_error": "In our tests on 11 semiconductors with no atom heavier than tellurium, r²SCAN's split-off energies were typically 5% under the measured ones (in Carrier and Wei, arXiv:cond-mat/0403409), while its gaps are usually too narrow, and its spin splittings have had only one test against measurement (Sakano et al., arXiv:1205.3005)."}, "notes": ["The bands, and so the gap, were made self-consistent with spin–orbit coupling, with no atom moved.", "The crystal has an inversion, which with time reversal keeps every level twofold, so no band's spins are split.", "Coordinates of k are in the reciprocal axes of the conventional cell.", "The remaining notes are on the crystal's structure and ground state.", "In a wide-gap oxide of Ti, V, Nb, Ta, Mo or W, the gap in r²SCAN is typically 0 to 15% below the measured edge of absorption, by our tests."], "values": {"r²SCAN_gap_without_the_coupling_eV": 4.06, "r²SCAN_gap_with_the_coupling_eV": 4.03, "valence_top_at": "near k = (0.25, 0, −0.13)", "conduction_bottom_at": "Γ", "valence_spin_splitting_meV": 0, "valence_spin_splitting_coefficient_α_eV_Å": 0, "conduction_spin_splitting_meV": 0, "conduction_spin_splitting_coefficient_α_eV_Å": 0}, "structure": {"cell": {"a": 6.851, "b": 8.914, "c": 7.412, "beta": 114.89}, "sites": [["Na", "4e", 0, 0.3264, 0.25], ["Ge", "4e", 0, 0.6823, 0.25], ["Ta", "4a", 0, 0, 0], ["O", "4e", 0, 0.0665, 0.25], ["O", "8f", 0.0976, 0.2058, 0.6118], ["O", "8f", 0.1957, 0.4391, 0.911]], "relaxed_in": "r²SCAN", "starting_structure": "a measured one from the Crystallography Open Database"}, "ground_state": {"method": "r²SCAN", "program": "dft", "energy_above_hull_meV_per_atom": 0, "magnetic_order": "none"}, "notes_on_the_results": {"notes": ["Without the coupling, neither edge is a threefold level that lies clear of the other bands, so no split-off energy is given."]}, "run_times": {"this_property": ["r²SCAN+SOC single point with band energies (16 atoms, 48 k-points, with a search for the band edges over many further k-points): 14 s on 16 vCPUs (Intel Xeon)."]}}